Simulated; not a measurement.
{"material": "amorphous SiO₂/largely crystalline HfO₂ with an oxide layer of 75% Mg and 25% Zr", "family": "dipole layers between amorphous silica and largely crystalline hafnia", "design": {"dopant": "Zr", "codopant": "Mg", "share": 75}, "added_cations_1e14_per_cm2": {"Mg": 5.44, "Zr": 1.81}, "method": "Learned potentials made this structure. NEP89 quenched the two films, and PET-MAD relaxed them, and then, with every mass set to 25 u, melted the middle of the stack at 5000 K, held it at 3200 K for 4.5 ps, cooled it to 1400 K in 9 ps and then to 100 K, and relaxed it. r²SCAN at 500 eV (PAW, Γ point, dipole correction) then relaxed it for up to 12 steps, towards 0.12 eV/Å. Atoms tagged 0 stayed where the potentials put them, and those tagged 2 moved as one body. The undoped stacks' and crystalline oxides' values were calculated beforehand in the DFT code, with the same PAW files. A threshold shift is the vacuum step of a blank, which is the same stack with a layer of HfO₂, less this stack's.", "check_against_measurements": "This method missed its check: for six elements, differences between mean shifts were 0.32 V off, where 0.25 was allowed and predicting no change gives 0.44. That supports a large change's direction, and not its size. The other quantities are unchecked. No measured shift was compared for Zr.", "limits": "There is no silicon channel, gate metal or fixed charge, and the layer was put at the interface by hand. The potentials have no explicit long-range electrostatics. PET-MAD's energies favour large dipoles more than r²SCAN's do, so it probably exaggerates differences between layers. The slab's free faces can set its gap. The melt's height is fixed by an assumed volume for each oxide, which the added thickness mostly repeats.", "note": "This is one small glass. Its step scatters from glass to glass by 0.6 to 1.2 V, depending on the layer, so only the mean of many is a prediction. A state's shares are as the DFT code divides it among the atoms, and another division would give other shares.", "zero_of_the_shifts": "The blank only adds HfO₂ to HfO₂, which should shift nothing, yet its vacuum step lies 0.26 ± 0.05 V from that of the stack with no layer, for an unknown cause. So the zero of these shifts is unsure by about that much, and those from the blank were mostly more negative than the measured ones. This layer's mean shift is negative from the blank and positive from the stack with no layer, so the calculation doesn't show which way it moves a threshold.", "threshold_shift_of_all_cells_V": {"mean": -0.155, "standard_error": 0.074, "cells": 128, "mean_from_the_stack_with_no_layer": 0.11}, "r2SCAN": {"vacuum_step_hafnia_less_silica_eV": -3.326, "slab_gap_eV": 1.853, "highest_filled_state_shares": {"O": 0.94, "Si": 0.04, "Hf": 0.0, "Mg": 0.02, "Zr": 0.0}, "lowest_empty_state_shares": {"O": 0.41, "Si": 0.0, "Hf": 0.59, "Mg": 0.0, "Zr": 0.0}, "threshold_shift_V": 1.767, "largest_force_left_eV_per_angstrom": 0.058, "dopants": {"Mg": {"effective_coordination_number": 4.62, "oxygen_bond_angstrom": 2.053, "share_of_its_oxygens_on_Si": 0.52, "share_of_its_oxygens_on_Hf": 0.72}, "Zr": {"effective_coordination_number": 4.58, "oxygen_bond_angstrom": 2.041, "share_of_its_oxygens_on_Si": 0.5, "share_of_its_oxygens_on_Hf": 0.6}}, "Si_O_Si_bridges": 39, "oxygens_on_one_Si": 18, "O_O_bonds": 0}, "structure_from_the_learned_potentials": {"cell_angstrom": [10.5, 10.5, 28.0], "elements": "O O Si O O O O Si Si O O Si O O O Si O O Si Si Si O O Si O O O Si O O Si Si O O O O O Si Si O O O Si Si O O Si O O Si O O O O O O O O O Si O Si Si O O O O Si Si O O Si O Hf O Hf O Hf Hf O O Hf Hf O O O O Hf O O O O O O O Hf O Hf O Hf O Hf O O Hf O O Hf O O O Hf O Hf O O O O O Hf O O O Hf O O O O Hf Hf O Hf Hf Hf O O O Hf O O O O O Hf O O Mg O Mg O O Mg O Mg Zr O Mg Mg O O O Zr", "tags": "011101000101001110010010000011001100010010101110111010100001101011110111112211121121222211222112111112122111222222221111121112121221121222211222111111111111111111", "positions_angstrom": [[2.293, 9.936, 7.013], [6.783, 9.367, 11.115], [7.093, 8.071, 14.008], [8.054, 0.041, 17.283], [10.026, 10.475, 7.218], [0.933, 5.63, 13.073], [7.614, 9.796, 5.909], [3.198, 8.731, 6.418], [0.568, 2.601, 8.486], [4.822, 0.394, 10.395], [9.346, 1.275, 5.121], [5.574, 6.06, 15.607], [1.461, 1.271, 8.494], [9.196, 4.045, 5.252], [8.126, 5.376, 18.022], [6.101, 6.358, 9.645], [8.193, 7.772, 12.755], [6.15, 9.936, 8.065], [1.002, 10.329, 7.912], [6.802, 3.898, 11.38], [3.392, 6.002, 7.295], [3.493, 7.612, 7.571], [7.163, 3.895, 12.988], [0.441, 7.893, 5.618], [5.853, 1.203, 6.103], [0.282, 7.858, 7.26], [1.754, 5.787, 7.361], [6.083, 5.442, 6.56], [7.542, 6.947, 10.224], [7.722, 8.806, 15.286], [0.398, 6.431, 8.07], [9.341, 2.633, 6.042], [5.909, 4.995, 10.583], [3.78, 2.706, 9.82], [2.081, 8.043, 5.346], [0.166, 2.857, 6.944], [4.703, 9.292, 5.937], [3.005, 4.064, 9.515], [6.062, 10.117, 6.448], [10.09, 9.16, 5.037], [3.275, 1.409, 14.712], [6.029, 2.026, 8.564], [7.023, 4.263, 17.588], [9.2, 10.286, 5.813], [0.995, 9.416, 9.301], [1.491, 3.802, 9.008], [0.362, 8.349, 10.316], [9.614, 5.577, 7.474], [9.321, 8.758, 10.586], [1.899, 1.989, 14.114], [9.815, 2.341, 9.454], [6.267, 6.156, 8.003], [8.628, 7.967, 17.442], [4.55, 5.86, 6.093], [0.969, 8.275, 11.839], [10.116, 6.56, 5.106], [7.469, 5.895, 5.787], [5.995, 3.833, 6.564], [8.076, 2.392, 7.021], [5.166, 1.877, 9.895], [5.752, 4.513, 18.626], [9.087, 5.544, 5.898], [9.464, 2.928, 10.898], [3.85, 4.76, 8.264], [2.039, 3.456, 13.336], [7.808, 2.843, 17.427], [4.953, 7.39, 9.944], [1.53, 4.462, 12.091], [6.465, 2.39, 7.046], [6.039, 2.47, 11.157], [0.444, 6.825, 9.639], [7.905, 8.232, 11.118], [6.446, 7.427, 19.019], [0.543, 4.567, 14.93], [4.675, 0.507, 20.954], [8.167, 1.769, 22.532], [4.933, 2.37, 17.032], [1.225, 7.968, 18.865], [8.139, 1.934, 13.7], [6.413, 2.92, 22.961], [5.306, 7.176, 16.767], [7.811, 1.144, 18.949], [9.913, 4.355, 21.43], [9.557, 6.003, 14.924], [4.674, 5.757, 20.948], [9.92, 0.478, 22.907], [1.164, 0.512, 20.949], [4.669, 7.016, 22.53], [2.444, 9.563, 19.259], [1.159, 0.855, 13.285], [9.923, 8.17, 22.96], [8.171, 8.485, 21.146], [4.672, 8.484, 21.141], [2.721, 8.715, 14.948], [0.005, 8.862, 14.38], [4.668, 1.769, 22.533], [6.427, 1.032, 13.635], [6.64, 8.987, 17.476], [6.676, 6.527, 14.471], [1.81, 9.472, 13.311], [2.818, 1.502, 18.24], [1.165, 1.77, 22.531], [2.868, 6.838, 18.28], [1.164, 3.236, 21.14], [1.166, 7.02, 22.526], [4.981, 9.882, 16.833], [0.796, 8.222, 16.976], [9.752, 2.235, 16.598], [6.424, 0.479, 22.904], [4.667, 3.231, 21.138], [2.917, 5.727, 22.892], [9.92, 9.607, 21.433], [8.163, 5.762, 20.949], [2.916, 4.35, 21.427], [8.165, 3.236, 21.142], [1.159, 5.76, 20.946], [10.499, 4.144, 17.019], [9.034, 1.805, 11.976], [6.472, 4.739, 16.089], [9.643, 9.472, 16.057], [3.013, 4.167, 19.277], [2.917, 8.167, 22.958], [5.754, 8.716, 13.5], [4.473, 2.762, 18.912], [10.387, 6.394, 18.848], [6.418, 5.727, 22.906], [0.431, 0.433, 16.899], [6.417, 8.169, 22.963], [1.028, 0.583, 18.82], [6.423, 9.602, 21.435], [8.175, 0.512, 20.951], [3.824, 0.893, 16.534], [8.342, 7.017, 19.172], [6.416, 4.354, 21.432], [9.096, 3.421, 14.854], [9.915, 2.921, 22.96], [2.917, 0.478, 22.9], [8.169, 7.017, 22.534], [2.916, 2.919, 22.958], [6.666, 9.921, 19.288], [6.272, 2.176, 19.537], [1.17, 8.487, 21.136], [9.914, 5.728, 22.902], [2.92, 9.603, 21.433], [9.133, 0.865, 15.095], [9.856, 1.822, 18.78], [4.768, 6.343, 18.937], [1.022, 2.562, 15.376], [5.36, 9.199, 9.535], [8.254, 3.964, 10.659], [3.509, 9.946, 12.527], [9.777, 6.233, 16.899], [2.676, 4.78, 10.99], [1.557, 4.972, 18.13], [2.994, 7.236, 16.148], [1.65, 5.722, 16.109], [10.173, 7.233, 13.348], [7.902, 4.949, 14.476], [10.198, 9.471, 19.344], [0.255, 3.725, 11.462], [4.095, 5.829, 15.084], [5.408, 10.357, 12.388]]}, "structure_after_r2SCAN": {"cell_angstrom": [10.5, 10.5, 28.0], "elements": "O O Si O O O O Si Si O O Si O O O Si O O Si Si Si O O Si O O O Si O O Si Si O O O O O Si Si O O O Si Si O O Si O O Si O O O O O O O O O Si O Si Si O O O O Si Si O O Si O Hf O Hf O Hf Hf O O Hf Hf O O O O Hf O O O O O O O Hf O Hf O Hf O Hf O O Hf O O Hf O O O Hf O Hf O O O O O Hf O O O Hf O O O O Hf Hf O Hf Hf Hf O O O Hf O O O O O Hf O O Mg O Mg O O Mg O Mg Zr O Mg Mg O O O Zr", "tags": "011101000101001110010010000011001100010010101110111010100001101011110111112211121121222211222112111112122111222222221111121112121221121222211222111111111111111111", "positions_angstrom": [[2.293, 9.936, 7.013], [6.761, 9.438, 11.034], [7.072, 8.181, 13.893], [8.06, 0.154, 17.128], [10.026, 10.475, 7.218], [0.912, 5.766, 12.953], [7.614, 9.796, 5.909], [3.198, 8.731, 6.418], [0.568, 2.601, 8.486], [4.757, 0.406, 10.324], [9.346, 1.275, 5.121], [5.581, 6.136, 15.447], [1.461, 1.271, 8.494], [9.196, 4.045, 5.252], [8.159, 5.503, 17.834], [6.064, 6.372, 9.632], [8.188, 7.897, 12.671], [6.15, 9.936, 8.065], [1.002, 10.329, 7.912], [6.751, 3.9, 11.323], [3.392, 6.002, 7.295], [3.493, 7.612, 7.571], [7.141, 3.934, 12.924], [0.441, 7.893, 5.618], [5.853, 1.203, 6.103], [0.282, 7.858, 7.26], [1.754, 5.787, 7.361], [6.083, 5.442, 6.56], [7.494, 6.96, 10.232], [7.705, 8.917, 15.171], [0.398, 6.431, 8.07], [9.341, 2.633, 6.042], [5.853, 4.995, 10.548], [3.751, 2.734, 9.838], [2.081, 8.043, 5.346], [0.166, 2.857, 6.944], [4.703, 9.292, 5.937], [2.987, 4.086, 9.493], [6.062, 10.117, 6.448], [10.09, 9.16, 5.037], [3.348, 1.602, 14.545], [6.029, 2.026, 8.564], [7.069, 4.376, 17.424], [9.2, 10.286, 5.813], [1.025, 9.42, 9.285], [1.475, 3.809, 9.006], [0.339, 8.364, 10.26], [9.614, 5.577, 7.474], [9.295, 8.784, 10.47], [1.929, 2.122, 14.005], [9.812, 2.338, 9.442], [6.267, 6.156, 8.003], [8.675, 8.102, 17.293], [4.55, 5.86, 6.093], [0.945, 8.345, 11.778], [10.116, 6.56, 5.106], [7.469, 5.895, 5.787], [5.995, 3.833, 6.564], [8.076, 2.392, 7.021], [5.124, 1.889, 9.859], [5.816, 4.61, 18.486], [9.087, 5.544, 5.898], [9.429, 2.97, 10.85], [3.85, 4.76, 8.264], [1.99, 3.595, 13.239], [7.858, 2.959, 17.291], [4.911, 7.393, 9.935], [1.477, 4.585, 11.982], [6.465, 2.39, 7.046], [5.996, 2.453, 11.148], [0.429, 6.824, 9.639], [7.875, 8.297, 11.03], [6.482, 7.54, 18.85], [0.557, 4.674, 14.778], [4.727, 0.619, 20.774], [8.219, 1.88, 22.353], [5.025, 2.469, 16.873], [1.279, 8.052, 18.711], [8.109, 2.029, 13.641], [6.465, 3.032, 22.782], [5.316, 7.254, 16.611], [7.856, 1.253, 18.78], [9.966, 4.466, 21.251], [9.566, 6.125, 14.793], [4.727, 5.868, 20.769], [9.972, 0.59, 22.727], [1.216, 0.624, 20.77], [4.721, 7.128, 22.35], [2.502, 9.656, 19.091], [1.172, 0.977, 13.209], [9.975, 8.281, 22.78], [8.223, 8.596, 20.967], [4.724, 8.595, 20.962], [2.723, 8.818, 14.809], [-0.002, 8.986, 14.268], [4.72, 1.88, 22.353], [6.432, 1.072, 13.624], [6.658, 9.097, 17.306], [6.686, 6.624, 14.335], [1.796, 9.584, 13.186], [2.897, 1.595, 18.063], [1.217, 1.881, 22.352], [2.906, 6.916, 18.131], [1.216, 3.348, 20.96], [1.219, 7.131, 22.347], [5.0, 9.978, 16.67], [0.835, 8.317, 16.843], [9.812, 2.363, 16.463], [6.476, 0.59, 22.725], [4.719, 3.342, 20.958], [2.969, 5.839, 22.712], [9.972, 9.718, 21.254], [8.215, 5.874, 20.77], [2.968, 4.461, 21.248], [8.217, 3.347, 20.962], [1.211, 5.872, 20.767], [10.522, 4.28, 16.888], [9.014, 1.852, 11.94], [6.488, 4.825, 15.934], [9.658, 9.598, 15.926], [3.062, 4.256, 19.107], [2.97, 8.278, 22.778], [5.717, 8.81, 13.41], [4.531, 2.854, 18.745], [10.412, 6.506, 18.712], [6.47, 5.839, 22.726], [0.492, 0.529, 16.747], [6.47, 8.28, 22.784], [1.094, 0.682, 18.637], [6.475, 9.714, 21.256], [8.227, 0.623, 20.772], [3.896, 1.024, 16.35], [8.378, 7.131, 18.993], [6.468, 4.465, 21.253], [9.139, 3.54, 14.729], [9.967, 3.032, 22.78], [2.97, 0.589, 22.72], [8.221, 7.128, 22.354], [2.968, 3.03, 22.778], [6.702, 10.032, 19.131], [6.318, 2.269, 19.395], [1.222, 8.598, 20.956], [9.966, 5.84, 22.722], [2.973, 9.714, 21.253], [9.168, 0.99, 15.003], [9.914, 1.916, 18.63], [4.82, 6.448, 18.75], [1.088, 2.683, 15.297], [5.281, 9.199, 9.486], [8.187, 3.957, 10.574], [3.502, 10.071, 12.463], [9.839, 6.36, 16.743], [2.654, 4.875, 10.92], [1.616, 5.07, 17.944], [3.016, 7.337, 15.989], [1.665, 5.842, 15.949], [10.161, 7.357, 13.238], [7.936, 5.062, 14.324], [10.255, 9.582, 19.179], [0.176, 3.838, 11.417], [4.1, 5.904, 14.929], [5.408, 10.467, 12.304]]}, "run_times": ["melt and quench of 2 cells with the learned potential PET-MAD, 64 runs (162 atoms): 2,016 to 4,498 s each on 4 vCPUs (AMD EPYC, Intel Xeon).", "r²SCAN relaxation, 128 runs (162 atoms): 100 to 1,011 s each on 16 vCPUs (AMD EPYC, Intel Xeon).", "HSE06 single point, 4 runs (162 atoms): 415 to 846 s each on 16 vCPUs (AMD EPYC, Intel Xeon)."]}